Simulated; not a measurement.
{"step": "Al(CH3)3* → Al(CH3)2* + CH3*", "covered_by": "(EtCp)*, 5 in the cell, or 3.0 a nm²", "abbreviations": {"EtCp": "ethylcyclopentadienyl, C7H9"}, "face": "NiAl(110)", "about": "Part of a network of reactions for the thermal atomic layer deposition of NiAl on itself. The slab was cut from the crystal at rev-vdW-DF2's lattice (a = 2.881 Å), and is 6.2 Å thick, with its lowest 50% of atoms held and Al and Ni outermost. In rev-vdW-DF2 it had the lowest surface energy of 8 endings of 5 low-index faces that aren't polar, each in its smallest cell, at chemical potentials midway between those of the film's equilibria with its two neighbouring solids. In rev-vdW-DF2's tests of this slab with Cl, CO and an adatom, a finer k-mesh than the energies' moved an energy of adsorption by up to 0.02 eV (1.2%), a wider cell (where the site was the same) by 0.01 eV (1.1%), and more held layers by 0.04 eV (2.9%), where the percentages are of those energies' mean size.", "method": "Plane-wave PAW DFT in our DFT code. rev-vdW-DF2 made the structures and vibrations, from starts that learned potentials proposed, and r²SCAN+rVV10, optB88-vdW and RPBE are single points on those structures. optB88-vdW is close kin to rev-vdW-DF2, so their agreement shows little. RPBE has no dispersion, so it binds large fragments too weakly, to the slab and to each other. A star marks what is adsorbed. Energies are electronic, with no zero-point energy unless they say so. PET-MAD ran with D3 dispersion. The slab is Al56Ni56, with its lowest 56 atoms held, in a cell of 1.64 nm² by 27.5 Å, with a dipole correction. Its k-mesh is 2×2 shifted for structures and 3×3 for energies, which are extrapolated from a Gaussian smearing of 0.2 eV. Each energy had a search for lower electronic states. rev-vdW-DF2's also tested for a magnet, and the other methods have spin only where it found one. In a bond or a structure the slab's atoms are marked (s) and the layer's (l), and z is from the slab's highest atom under the layer alone. Atoms count as bonded within 1.22 times the sum of their covalent radii plus 0.1 Å, and hollows of different stacking aren't told apart. Wavenumbers are with the slab held still, so by the reduced mass the stretch of a bond to one of its atoms is too low, by up to about half where that atom is much the lighter. The layer is held still too, so the stretch of a heavy atom's bond to one of its light atoms can be several times too low. The layer's copies are spectators, and whatever the equation names is added to them. Every structure has that same count, which stay whole on the slab but are arranged anew, and its energy is taken against the layer alone, as its own search arranged it, which needn't be the lowest way. What is added can squeeze the spectators into the rest of a small cell, which can cost more than on a wide face at this coverage. Only a metal atom that is added, bare or in a complex, may bond to spectators, and not if one of its ligands is their like. Any other bond to one counts as another species, and so as another step. Whether such a layer would form, or last at a process's temperature, isn't tested here. Each reactant and product is at its lowest found, in a cell of its own with the whole layer. But Al(CH3)3* was sought by landing the free molecule, so a lower form may lie behind a barrier. A path may pass through such a form, and the values still count from the given one.", "the_layer_alone_in_rev-vdW-DF2": {"copies_by_their_bonds": {"C to 1 Al; C to 1 Al and 1 Ni; C to 1 Ni (×3)": 1, "C to 1 Al; C to 1 Ni": 1, "C to 1 Al": 1, "C to 1 Al; C to 1 Al and 1 Ni (×2); C to 1 Ni (×2)": 1, "C to 1 Al (×2); C to 1 Ni": 1}}, "search": "The learned potential PET-MAD began 18 scans and 40 guesses with the bonds half made, tried tops in 64 further arrangements of the spectators, and refined the lowest. DFT tried 3 of its lowest paths, and a lower one may exist. Moves between sites, of the spectators too, are taken to be faster than the step.", "known_errors": ["Against 15 barriers of small molecules on Ru, Rh, Ir and NiAl, derived from measurements (three are those of functionals that match molecular beams, one of them RPBE), the mean absolute error was 0.41 eV (46% of the mean size) in rev-vdW-DF2, 0.50 (55%) in r²SCAN+rVV10, 0.35 (39%) in optB88-vdW and 0.16 (18%) in RPBE. On average rev-vdW-DF2 put the 7 from the gas 0.56 eV (77%) too low, the 5 splittings on the surface 0.29 eV (31%) too low and the 3 recombinations 0.28 eV (22%) too high. In rev-vdW-DF2, 29 differences between them of over 0.2 eV (0.87 on average) were 58% off, and 86% had the right sign. So rev-vdW-DF2 missed our pass mark (0.2 eV and 25%, with differences under 50% off and 85% right in sign). RPBE met it. Trends between faces are barely tested. No measured case had a halogen, a precursor or a large ligand, or was on Mo or a silicide.", "In all 26 whole reactions that were checked against tabulated enthalpies (of metal halides, carbonyls and RuO₄), all four methods put the way from the gaseous precursor to the film too far uphill, by a mean 1.6 to 1.9 eV a molecule (47% to 57% of the mean size). Their spread doesn't show this error, and how it's shared among the steps is unknown.", "That check is of clean faces. Among spectators only two values were checked, water's binding among O on Ru and CO's barrier to burning among O on Rh (with 0.44 of a layer, against the measured 0.5), and the mean absolute error was 0.18 eV (20% of the mean size) in rev-vdW-DF2, 0.33 (37%) in r²SCAN+rVV10, 0.18 (21%) in optB88-vdW and 0.27 (30%) in RPBE. These are too few for a pass.", "A lower arrangement may exist. A fragment that is no step's reactant has seldom had such a start.", "Of 161 random states and tops on covered faces, a search twice as long from another seed found one lower by over 0.1 eV for 29 (18%), by 1.12 eV at most, and only a higher one for 25. It found one for 1 of the 2 that had none.", "In 14 random cases with no spin in the narrower cells, VASP's r²SCAN+rVV10 gave the saddles' heights over their two ends within 0.008 eV of this program's on average (1.0% of their mean size), and 0.04 eV at worst."], "outcome": "The top is a saddle that was converged on DFT's forces, with a negative curvature along its mode. DFT relaxations from its two sides gave the structures before and after it. Those could stop at 0.05 eV/Å, so either may be a shelf and no true minimum.", "top_above_the_reactants_eV": {"covered": {"rev-vdW-DF2": 0.91, "r²SCAN+rVV10": 1.19, "optB88-vdW": 0.7, "RPBE": 0.54, "range": "0.65 eV, 78% of their mean size (0.49 eV without RPBE)"}, "clean": {"rev-vdW-DF2": 0.13, "r²SCAN+rVV10": 0.06, "optB88-vdW": 0.21, "RPBE": 0.19}}, "top_above_the_free_molecule_eV": {"covered": {"rev-vdW-DF2": 0.1, "r²SCAN+rVV10": 0.22, "optB88-vdW": -0.23, "RPBE": 0.78, "range": "1.01 eV, 304% of their mean size (0.45 eV without RPBE)", "signs": "differ"}, "clean": {"rev-vdW-DF2": -0.78, "r²SCAN+rVV10": -1.02, "optB88-vdW": -0.73, "RPBE": 0.24}}, "top_above_the_products_eV": {"covered": {"rev-vdW-DF2": 0.26, "r²SCAN+rVV10": 0.53, "optB88-vdW": -0.03, "RPBE": 0.51, "range": "0.56 eV, 168% of their mean size (0.56 eV without RPBE)"}, "clean": {"rev-vdW-DF2": 0.24, "r²SCAN+rVV10": 0.33, "optB88-vdW": 0.2, "RPBE": 0.27}}, "reaction_energy_eV": {"covered": {"rev-vdW-DF2": 0.65, "r²SCAN+rVV10": 0.66, "optB88-vdW": 0.73, "RPBE": 0.03, "range": "0.70 eV, 135% of their mean size (0.08 eV without RPBE)", "signs": "too near zero to tell"}, "clean": {"rev-vdW-DF2": -0.11, "r²SCAN+rVV10": -0.26, "optB88-vdW": 0.0, "RPBE": -0.08}}, "rise_of_the_top_from_the_clean_face_eV": {"rev-vdW-DF2": 0.88, "r²SCAN+rVV10": 1.24, "optB88-vdW": 0.49, "RPBE": 0.55, "range": "0.75 eV, 95% of their mean size (0.75 eV without RPBE)", "signs": "agree"}, "rates": {"about": "By transition-state theory, at kT/h over the highest in free energy of the top and the two sides, with no tunnelling, diffusion or count of equivalent paths. Where two fragments meet, a constant is per site, and is to be multiplied by both coverages. The adsorbate's atoms vibrate harmonically on a rigid slab, with imaginary modes and those under 50 cm⁻¹ raised to that, which understates the entropy of what is loosely bound. They leave out the layer's own vibrations and the entropy of its arrangements.", "°C": [200, 300, 400], "forward": {"rev-vdW-DF2_zero_point_change_to_the_top_eV": 0.0, "rev-vdW-DF2_prefactor_over_the_top_at_300_°C_per_s": "3.6e+11", "log10_rate_constant_per_s": {"rev-vdW-DF2": [1.9, 3.6, 4.7], "r²SCAN+rVV10": [-1.1, 1.1, 2.7], "optB88-vdW": [3.9, 5.3, 6.3], "RPBE": [5.8, 6.8, 7.5], "range": [6.9, 5.7, 4.8], "range_without_RPBE": [5.0, 4.2, 3.6]}}, "backward": {"rev-vdW-DF2_zero_point_change_to_the_top_eV": 0.0, "rev-vdW-DF2_prefactor_over_the_top_at_300_°C_per_s": "7.4e+12", "log10_rate_constant_per_s": {"rev-vdW-DF2": [10.1, 10.6, 10.9], "r²SCAN+rVV10": [7.2, 8.2, 8.9], "optB88-vdW": [13.0, 13.1, 13.1], "RPBE": [7.4, 8.3, 9.0], "range": [5.8, 4.9, 4.2], "range_without_RPBE": [5.8, 4.9, 4.2]}}, "from_the_gas": {"about": "Of an ideal gas that is trapped at every collision, and then either leaves or takes this step, on 15 sites a nm². It assumes a free way to where the path begins, which may be a ready hole in the layer, so the real chance may be orders of magnitude lower.", "collisions_per_site_and_s_at_10_Pa": [9500.0, 8600.0, 8000.0], "log10_chance_per_collision_if_the_way_in_is_free": {"rev-vdW-DF2": [-7.9, -7.6, -7.3], "r²SCAN+rVV10": [-9.3, -8.7, -8.2], "optB88-vdW": [-4.5, -4.7, -4.8], "RPBE": [-15.3, -13.6, -12.4], "range": [10.8, 8.9, 7.6], "range_without_RPBE": [4.8, 4.0, 3.4]}}}, "in_rev-vdW-DF2": {"apart": {"Al(CH3)3*": "it lies clear of the slab; Al to a spectator's C", "Al(CH3)2*": "Al to 2 Al and 2 Ni", "CH3*": "C to 1 Al and 1 Ni"}, "along_the_path": {"before": {"eV_against_the_top_on_the_structures_mesh": -0.12, "parting_Al1–C2_Å": 2.26, "bonded": "Al to 2 Al and 2 Ni; C to 1 Ni"}, "top": {"eV_against_the_top_on_the_structures_mesh": 0.0, "parting_Al1–C2_Å": 3.11, "bonded": "Al to 1 Al and 1 Ni; C to 1 Ni"}, "after": {"eV_against_the_top_on_the_structures_mesh": -0.17, "parting_Al1–C2_Å": 3.88, "bonded": "Al to 1 Ni; C to 1 Al and 2 Ni"}}, "at_the_top": {"bonds_to_the_slab_Å": {"Al1–Ni(s)": [2.33], "Al1–Al(s)": [3.14], "C2–Ni(s)": [2.03]}, "own_bonds_Å": {"Al1–C6": 1.99, "Al1–C10": 1.99}, "bader_charge_e": 0.22, "bader_charges_e": {"Al1": 2.03, "C2": -0.32, "C6": -0.69, "C10": -0.69}, "work_function_eV": {"the_layer_alone": 3.74, "with_it": 4.12}, "wavenumbers_cm-1": "31 70 91 115 129 157 165 187 214 224 241 260 425 546 561 571 592 613 628 702 711 1151 1163 1187 1356 1386 1392 1395 1404 1411 2891 2910 2912 2955 2975 2977 3010 3010 3043", "to_the_nearest_spectators_Å": ["H3–H(l) 1.95", "H11–H(l) 2.17", "H5–H(l) 2.28"], "structure_Å": "Al1 0.00 0.00 1.92; C2 -2.73 -1.49 1.71; H3 -3.32 -2.36 2.02; H4 -1.80 -1.57 2.30; H5 -3.26 -0.59 2.09; C6 -1.19 1.08 3.10; H7 -2.05 1.60 2.67; H8 -0.55 1.84 3.59; H9 -1.55 0.41 3.90; C10 1.27 -0.89 3.18; H11 2.23 -1.24 2.78; H12 1.48 -0.15 3.98; H13 0.78 -1.75 3.67; Al(s) -1.97 0.96 -0.33; Ni(s) 0.30 0.08 -0.39; Ni(s) -2.13 -1.56 -0.23; H(l) -4.96 -2.82 2.96; H(l) 1.75 -3.14 1.85; H(l) -4.11 1.43 1.48"}}, "notes": ["Al(CH3)3* is bound differently on the clean face (Al to 2 Al and 2 Ni; C to 1 Al), so the two faces' values are of unlike states.", "Some of the clean face's values are from a cell of another width.", "In RPBE the reactant lies above the free molecule at this structure, so barriers and rates from that state mean little there."], "doubts": ["The barrier to getting through the layer from the gas has no estimate here, and may be what limits this step.", "Some of these results are doubtful; see the notes after them."], "notes_on_the_results": {"doubts": ["On PET-MAD 7 of 56 starts of Al(CH3)3* broke up, so it may split where it reaches the slab, as most of those starts put it in a ready hole in the layer. Its state is only the lowest that stayed whole.", "On a rigid slab the saddle has no imaginary mode, so its lowest one is left out of the rates."]}, "run_times": ["a search for a fragment's layers with the learned potential PET-MAD (256 atoms): 5,318 s on 16 vCPUs (AMD EPYC).", "anneals by molecular dynamics, and relaxations with a learned potential, and not DFT (192 atoms): 163 s on one shared H100.", "relaxations with a learned potential, and not DFT (192 atoms): 3 s on one shared H100.", "rev-vdW-DF2 relaxation of a slab in our DFT code, 5 runs (192 atoms): 376 to 786 s each on 16 vCPUs (AMD EPYC, Intel Xeon).", "rev-vdW-DF2 single point on a slab in our DFT code, with a search for lower electronic states, 3 runs (192 atoms): 77 to 660 s each on 16 vCPUs (AMD EPYC).", "a search for a fragment's poses with the learned potential PET-MAD (125 atoms): 1,481 s on 16 vCPUs (Intel Xeon).", "a search for a step's saddles with the learned potential PET-MAD, 2 runs (125 to 205 atoms): 1,194 to 4,744 s each on 16 vCPUs (AMD EPYC, Intel Xeon).", "a search for a fragment's poses among spectators with the learned potential PET-MAD (205 atoms): 3,478 s on 16 vCPUs (Intel Xeon).", "rev-vdW-DF2 search for a saddle and its ends in our DFT code, with the learned potential PET-MAD choosing the steps (205 atoms): 6,575 s on 16 vCPUs (Intel Xeon).", "r²SCAN+rVV10 single point on a slab in our DFT code, with a search for lower electronic states (192 atoms): 382 s on 16 vCPUs (AMD EPYC).", "optB88-vdW single point on a slab in our DFT code, with a search for lower electronic states (192 atoms): 108 s on 16 vCPUs (AMD EPYC).", "RPBE single point on a slab in our DFT code, with a search for lower electronic states (192 atoms): 93 s on 16 vCPUs (AMD EPYC).", "rev-vdW-DF2 single point on a slab in our DFT code, with a search for lower electronic states (205 atoms): 325 s on 32 vCPUs (Intel Xeon).", "r²SCAN+rVV10 single point on a slab in our DFT code, with a search for lower electronic states (205 atoms): 428 s on 32 vCPUs (Intel Xeon).", "optB88-vdW single point on a slab in our DFT code, with a search for lower electronic states (205 atoms): 57 s on 32 vCPUs (AMD EPYC).", "RPBE single point on a slab in our DFT code, with a search for lower electronic states (205 atoms): 132 s on 32 vCPUs (Intel Xeon).", "rev-vdW-DF2 force constants of an adsorbate by finite differences in our DFT code, 3 runs (205 atoms): 712 to 1,890 s each on 16 vCPUs (AMD EPYC, Intel Xeon)."]}